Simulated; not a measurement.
{"formula": "LaNi3Ga2", "space_group": "P6/mmm", "property": "optical response and colour of a metal", "method": {"name": "r²SCAN", "program": "dft", "known_error": "In our tests on 21 metals, its reflectance near 633 nm missed the measured one by 4 percentage points in the median, but by 19 to 28 in copper, TiN and AuAl₂, and in an earlier test by 38 in VN."}, "notes": ["The spectrum is that of independent particles, without local fields or spin–orbit coupling. The free electrons' damping isn't calculated, but taken as 0.1 eV. The transitions between bands are smeared by 0.1 eV, and their lifetimes, which would smooth peaks and dips, are left out.", "A reflectance is a flat surface's at normal incidence, and the colour is that of its mirror reflection in daylight. They and ε are means over polarisations. The film is free-standing and has that mean ε, and the sunlight is AM1.5G. The sphere is far smaller than the wavelength, and a value for a range is a mean over photon energy. The dip is the lowest clear local minimum from 390 to 750 nm, and its place is only rough.", "r²SCAN misplaces the f levels of La, so the transitions from or to them are unreliable.", "The lowest plasmon is taken as the first energy at which ε₁ rises through zero with an ε₂ under 2, or under 5 if that zero is sharp. The strongest peak of energy loss can lie far higher. Over 8 eV ε₁ often grazes zero, so the plasmon can be many eV wide, and another zero could have counted. Its energy hasn't been tested against measurement."], "values": {"unscreened_plasma_energy_of_free_electrons_eV": 3.86, "least_unscreened_plasma_energy_over_polarisations_eV": 2.54, "polarisation_of_plasmon_and_onset": "along c", "lowest_plasmon_eV": 13.9, "interband_onset_eV": null, "reflectance_percent": {"450 nm": 49, "550 nm": 54, "633 nm": 60, "650 nm": 61}, "permittivity_at_633_nm": {"ε1": -4.0, "ε2": 20}, "dip_in_reflectance": {"wavelength_nm": 410, "reflectance_percent": 44}, "interband_ε2": {"0.5 eV": 52, "0.75 eV": 43, "1 eV": 32, "1.25 eV": 29, "1.5 eV": 25, "2 eV": 19, "3 eV": 12, "5 eV": 8.1}, "plasmonic_quality_−ε1/ε2_at_633_nm": 0.2, "colour_CIELAB": {"L*": 79, "a*": 2, "b*": 7, "C*": 7}, "sunlight_absorbed_by_an_opaque_piece_percent": 41, "daylight_through_a_10_nm_film_percent": 26, "width_of_hyperbolic_range_eV": 0.0, "absorption_of_a_small_sphere_in_water_um2_per_um3": {"400 to 700 nm": 17, "700 to 1350 nm": 4.4}, "mean_interband_ε2_from_800_to_2500_nm": 34}, "structure": {"cell": {"a": 9.071, "c": 3.922}, "sites": [["La", "1a", 0, 0, 0], ["La", "2d", "1/3", "2/3", 0.5], ["Ni", "3f", 0.5, 0, 0], ["Ni", "6l", 0.1779, 0.3558, 0], ["Ga", "6k", 0.3166, 0, 0.5]], "relaxed_in": "r²SCAN", "starting_structure": "a guess, made by putting other elements into another crystal's structure, and relaxing or resizing it with learned potentials"}, "ground_state": {"method": "r²SCAN", "program": "dft", "energy_above_hull_meV_per_atom": 7, "magnetic_order": "none"}, "notes_on_the_results": {"notes": ["The free electrons' plasma energy is 3.86 eV (2.5 across c and 5.6 along c). The plasmon is given for light polarised along c, where the crystal conducts best. With the transitions between bands, the lowest plasmon lies at 13.90 eV, where that polarisation's ε₁ rises through zero and ε₂, with the free electrons' part, is 0.76.", "For light polarised along c, the ε₂ of the transitions between bands is already over 1 at 0.3 eV, the lowest energy that is looked at, so no onset is given. A clear window, in which it stays under 1 just above the plasmon, is looked for only where the plasmon lies under 5 eV.", "At 633 nm, by axis, ε is −0.58 + 24i across c and −11 + 13i along c. Depending on the polarisation, it reflects 57% across c and 67% along c, a contrast of 10 points.", "The absorption of a small sphere of it in water has no strong, clear peak between 0.5 and 5 eV, but rises to 66 μm² per μm³ by 5 eV. The sphere's plasmon needs ε₁ near −3.5 and a small ε₂.", "From 0.65 eV to 1.91 eV, ε₁ is negative for one polarisation and positive for another, and that is the widest of several such stretches. But to count as hyperbolic it has to be larger in size than ε₂ in both, and no such range is 0.05 eV wide. Within that stretch it comes nearest at 1.52 eV, where ε is 7.5 + 25i across c and −19 + 24i along c."]}, "run_times": {"this_property": ["r²SCAN single point with independent-particle optics (18 atoms, 275 k-points, 306 bands, k·p interpolation between the k-points): 5.0 min on 4 vCPUs (AMD EPYC)."]}}